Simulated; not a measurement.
{"formula": "C16H15N3O2", "space_group": "Cc", "property": "effective masses", "method": {"name": "r²SCAN+rVV10 without spin–orbit coupling or phonons, as the bare bands' conductivity masses, averaged over each edge's carriers at 300 K", "program": "The DFT code and BoltzTraP2 26.3.1"}, "notes": ["A carrier's mass is the harmonic mean over directions.", "The distance to the next band is the least at one k-point, among the states within 0.1 eV of the edge.", "A density-of-states mass gives the effective density of states at 300 K, and can lie under the conductivity mass where a band isn't parabolic.", "The remaining notes are on the crystal's structure and ground state.", "In a crystal of molecules, the gap in r²SCAN+rVV10 was typically 35 to 45% narrower than by G₀W₀ in our tests."], "caution": "Some of these results are doubtful; see the notes after them.", "structure": {"cell": {"a": 31.175, "b": 5.71, "c": 7.027, "beta": 96.7}, "sites": [["C", "4a", 0, 0.0377, 0], ["C", "4a", 0.0585, 0.2144, 0.4472], ["C", "4a", 0.0696, 0.4287, 0.3713], ["C", "4a", 0.0897, 0.0409, 0.4862], ["C", "4a", 0.1117, 0.4716, 0.3387], ["C", "4a", 0.132, 0.0856, 0.4528], ["C", "4a", 0.1437, 0.3009, 0.3799], ["C", "4a", 0.1878, 0.3523, 0.3454], ["C", "4a", 0.2217, 0.2046, 0.3193], ["C", "4a", 0.2978, 0.2985, 0.262], ["C", "4a", 0.3086, 0.0836, 0.1878], ["C", "4a", 0.3295, 0.4685, 0.3073], ["C", "4a", 0.3511, 0.0383, 0.1565], ["C", "4a", 0.3715, 0.4242, 0.2744], ["C", "4a", 0.3825, 0.2104, 0.197], ["C", "4a", 0.4413, 0.0413, 0.6462], ["H", "4a", 0.0177, 0.1302, 0.1205], ["H", "4a", 0.0447, 0.4404, 0.8374], ["H", "4a", 0.0819, 0.1267, 0.0454], ["H", "4a", 0.1202, 0.3629, 0.7779], ["H", "4a", 0.1562, 0.0501, 0.9846], ["H", "4a", 0.2244, 0.0161, 0.3174], ["H", "4a", 0.2841, 0.0502, 0.6547], ["H", "4a", 0.3209, 0.3674, 0.8698], ["H", "4a", 0.3588, 0.1293, 0.5972], ["H", "4a", 0.3965, 0.4463, 0.8104], ["H", "4a", 0.4239, 0.1349, 0.5259], ["H", "4a", 0.4401, 0.141, 0.7784], ["H", "4a", 0.4748, 0.0168, 0.6206], ["H", "4a", 0.4665, 0.5151, 0.026], ["H", "4a", 0.5014, 0.3614, 0.3685], ["O", "4a", 0.0162, 0.1928, 0.4796], ["O", "4a", 0.4246, 0.1889, 0.1654], ["N", "4a", 0.2021, 0.4227, 0.8339], ["N", "4a", 0.2424, 0.4233, 0.8028], ["N", "4a", 0.2549, 0.3502, 0.294]], "relaxed_in": "r²SCAN+rVV10", "starting_structure": "a measured one from the Crystallography Open Database"}, "values": {"electron_mass_mₑ": 2.2, "electron_masses_by_direction_mₑ": {"along b": 1.4, "along c": 1.6, "normal to the bc plane": 27}, "electron_density_of_states_mass_mₑ": 2.1, "effective_density_of_conduction_states_at_300_K_per_cm3": 7.6e+19, "conduction_bottom_at": "Γ", "distance_to_the_next_conduction_band_eV": 0.37, "hole_mass_mₑ": 19, "hole_masses_by_direction_mₑ": {"at 11° from c": 12, "at 11° from the normal to the bc plane": 24, "along b": 34}, "hole_density_of_states_mass_mₑ": 8.5, "effective_density_of_valence_states_at_300_K_per_cm3": 6.2e+20, "valence_top_at": "Γ", "distance_to_the_next_valence_band_eV": 0.0}, "ground_state": {"method": "r²SCAN+rVV10", "program": "dft", "energy_above_hull_meV_per_atom": 251, "magnetic_order": "none"}, "notes_on_the_results": {"notes": ["The remaining notes are on the crystal's structure and ground state.", "Its volume ends 8% smaller and its cell's c ends 8% shorter than in the measured structure from which it began. The calculation leaves out thermal and zero-point expansion."], "on_the_method": {"known_error": "We have no test on crystals of molecules or on bands as narrow as its holes', whose masses depend strongly on the functional, and whose real carriers often hop as small polarons."}}, "run_times": {"this_property": ["r²SCAN+rVV10 single point with band energies, 5 runs (72 atoms, 20 k-points): from 15 s (bands at 31 k-points) to 4.3 min (bands at 320 k-points) on 16 vCPUs, summing to 11 min.", "BoltzTraP2, band interpolation and Boltzmann transport (72 atoms, 4 bands, 232 irreducible k-points): 2 s on 4 vCPUs (AMD EPYC).", "Together these used 3.0 vCPU-hours."]}}